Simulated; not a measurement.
{"formula": "Ag3Ga2AlSe6", "space_group": "I-4", "property": "piezoelectric response", "method": {"name": "r²SCAN, from the Berry phases and stresses of strained cells, the Born charges and the vibrations at Γ, at 0 K", "program": "dft", "known_error": "In our tests of r²SCAN on three crystals like wurtzite, d₃₃ was 2 to 20% from the measured one, and a soft crystal's coefficients, or those whose electrons' and atoms' parts largely cancel, can be much further off."}, "notes": ["The coefficients are the independent ones of one domain, in Voigt's notation, with x along a and y in the plane of a and b. e is for a held strain, and d for a free crystal. Both change sign in the inverted crystal.", "The remaining notes are on the crystal's structure and ground state.", "r²SCAN puts Cu's and Ag's filled d levels too high, so such a compound's gap is typically 0.6 to 1.1 eV too narrow, and can close."], "caution": "Some of these results are doubtful; see the notes after them.", "values": {"largest_longitudinal_e_C_per_m2": 0.23, "largest_longitudinal_d_pC_per_N": 5.4, "largest_shear_d_pC_per_N": 13.5, "size_of_hydrostatic_d_pC_per_N": 0.0, "largest_longitudinal_g_mV_m_per_N": 60.9, "largest_thickness_coupling_k2_percent": 0.6, "largest_shear_thickness_coupling_k2_percent": null, "largest_clamped_film_e31f_C_per_m2": 0.3, "largest_harvesting_figure_GPa": 1.0, "e_C_per_m2": {"e14": -0.28, "e15": 0.0, "e31": 0.0, "e36": -0.03}, "d_pC_per_N": {"d14": -13.5, "d15": -0.2, "d31": -0.1, "d36": -1.3}, "elastic_constants_GPa": {"C11": 77.2, "C12": 50.5, "C13": 50.7, "C33": 67.5, "C44": 20.4, "C66": 26.7, "C16": 0.2}}, "structure": {"cell": {"a": 6.013, "c": 32.902}, "sites": [["Ag", "2a", 0, 0, 0], ["Ag", "2c", 0, 0.5, 0.25], ["Ag", "4e", 0, 0, 0.3341], ["Ag", "4f", 0, 0.5, 0.5832], ["Ga", "2b", 0, 0, 0.5], ["Ga", "2d", 0, 0.5, 0.75], ["Ga", "4e", 0, 0, 0.1667], ["Al", "4f", 0, 0.5, 0.0832], ["Se", "8g", 0.2147, 0.2506, 0.1244], ["Se", "8g", 0.2151, 0.251, 0.4581], ["Se", "8g", 0.2182, 0.2505, 0.7918]], "relaxed_in": "r²SCAN", "starting_structure": "a guess, made by putting other elements into another crystal's structure, and relaxing or resizing it with learned potentials"}, "ground_state": {"method": "r²SCAN", "program": "dft", "energy_above_hull_meV_per_atom": 0, "magnetic_order": "none"}, "notes_on_the_results": {"notes": ["The longitudinal e is largest in size along (x, y, z) = (0.58, 0.58, 0.58), at −0.23 C/m². Of that, +0.69 comes from the electrons with the atoms held, and −0.92 from the atoms' shifts.", "A plate's most nearly longitudinal thickness vibration has a coupling k² of up to 0.6%, with the plate's normal along (x, y, z) = (0.57, 0.57, 0.59). Along it, the static permittivity with the cell held is 9.8, and the stiffness against stretching is 88 GPa. A shear thickness vibration's k² is too unsure to count as a result, since a small error in the forces would change it by more than a quarter.", "In a film that its substrate holds in the plane, the transverse coefficient e₃₁,f, which is the charge on its faces for a stretch in the plane, is up to 0.30 C/m² in size, with the film's normal along (x, y, z) = (0.54, 0.54, 0.64). With that normal, e₃₁,f is +0.30 C/m² for a stretch along (x, y, z) = (−0.45, −0.46, 0.77), against +0.15 for one across that. Of the +0.30, −0.62 comes from the electrons with the atoms held, and +0.92 from the atoms' shifts. The harvesting figure e₃₁,f²/ε is up to 1.0 GPa, with the normal along (x, y, z) = (0.54, 0.54, 0.65), where the film's relative permittivity is 9.9.", "In size, the largest longitudinal d is 5.4 pC/N, along (x, y, z) = (0.58, 0.58, 0.58). The largest voltage coefficient g of a plate with electrodes on its faces, which is d over the free crystal's permittivity, both along its normal, is 60.9 mV m/N, along (x, y, z) = (0.57, 0.57, 0.58). The largest shear coefficient of any cut is 13.5 pC/N in size, with the field along a, and the shear in the plane normal to the field. The crystal isn't polar, so an equal pressure on all sides gives no polarisation.", "Those oversensitive figures came out as follows: the shear k² 4.1%.", "The electrons' and the atoms' parts largely cancel, so e and the figures that follow from it are rough."]}, "run_times": {"this_property": ["r²SCAN DFPT Γ-point phonons, permittivity and Born charges with their ground state (24 atoms, 49 k-points, further k-points of its own for the field's response): 4.4 min on 16 vCPUs (AMD EPYC).", "r²SCAN single point with Berry-phase polarisation, 5 runs (24 atoms, 6×6×6 k-mesh): 74 s to 1.9 min each on 16 vCPUs (AMD EPYC), summing to 7.8 min.", "Together these used 3.2 vCPU-hours."]}}